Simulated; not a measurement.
{"formula": "HfIrPdGa", "space_group": "I-4m2", "property": "orbital make-up of the electronic states", "method": {"name": "r²SCAN, with Löwdin's projections of the states", "program": "our DFT code", "known_error": "In our tests on 61 crystals, our DFT code and VASP agreed within 0.05 eV on a centre and 1 point on a share nine times in ten, but another choice of orbitals often changes a share by 10 to 60% of itself, and typically moves a centre by 0.1 eV, or by 0.3 for an early metal's d and 0.7 for a metal's p."}, "notes": ["Our DFT code projects the states on free atoms' orbitals, made orthogonal by Löwdin's method, and our own script averages over energy, so counts and shares are approximate.", "A shell's centre is the mean energy of the middle 80% of its filled states, over all its element's atoms, and its marks are the means around their 10% and 90% points. Its count includes its share of the bonds, so a formally empty shell has one too.", "Energies are from the Fermi level, and states are counted down to −12 eV, or −17 for Hf 5d, Ga 4s and Ga 4p. A shell may have gaps between its marks, so its centre is a mean and needn't be a level. Weight in a distant band can pull a mark far out, and the centre too.", "Densities of states are of both spins, and are converged to about 5%, except beside narrow peaks and in dips. Those at the Fermi level are averaged over about 0.1 eV, so beside a steep edge they take in its tail.", "The rest of the states lies in shells that aren't named, such as most elements' outer s, or in no orbital, as between the atoms. Most metals' empty p shells aren't projected on, so their neighbours' counts and shares take in part of that weight.", "These states are calculated without spin–orbit coupling, which would split Hf 5d and Ir 5d."], "structure": {"cell": {"a": 4.096, "c": 7.508}, "sites": [["Hf", "2a", 0, 0, 0], ["Ir", "2c", 0, 0.5, 0.25], ["Pd", "2d", 0, 0.5, 0.75], ["Ga", "2b", 0, 0, 0.5]], "relaxed_in": "r²SCAN", "starting_structure": "a calculated one from the Alexandria database"}, "values": {"filled_shells": {"Hf 5d": {"electrons_per_atom": 3.0, "centre_eV": -3.5, "lower_mark_eV": -6.8, "upper_mark_eV": -0.8}, "Ir 5d": {"electrons_per_atom": 8.0, "centre_eV": -3.25, "lower_mark_eV": -5.4, "upper_mark_eV": -1.7}, "Pd 4d": {"electrons_per_atom": 9.1, "centre_eV": -4.19, "lower_mark_eV": -5.7, "upper_mark_eV": -2.3}, "Ga 4s": {"electrons_per_atom": 1.1, "centre_eV": -7.59, "lower_mark_eV": -9.4, "upper_mark_eV": -2.3}, "Ga 4p": {"electrons_per_atom": 2.4, "centre_eV": -4.0, "lower_mark_eV": -6.7, "upper_mark_eV": -0.9}}, "states_at_the_fermi_level_per_eV_per_atom": 0.16, "mean_states_per_eV_per_atom_in_ranges_from_the_fermi_level": {"−1.5 to 0 eV": 0.33, "−0.3 to 0 eV": 0.21, "0 to 0.3 eV": 0.23, "0 to 1.5 eV": 0.43}, "shares_at_the_fermi_level_percent": {"Hf 5d": 32, "Ir 5d": 20, "Pd 4d": 19, "Ga 4p": 17, "Ga 4s": 1, "the rest": 11}, "states_at_the_fermi_level_per_eV_per_atom_of_its_element": {"Hf 5d": 0.2, "Ir 5d": 0.12, "Pd 4d": 0.12, "Ga 4s": 0.009, "Ga 4p": 0.1}}, "ground_state": {"method": "r²SCAN", "program": "our DFT code", "energy_above_hull_meV_per_atom": 55, "magnetic_order": "none"}, "notes_on_the_results": {"notes": ["Within 1.5 eV of the Fermi level the density of states, per eV and atom and averaged over about 0.1 eV, is highest (1.21) at +0.50 eV. It stays above half of that from +0.33 to +0.68 eV. Within 1.5 eV of the Fermi level it is lowest (0.13) at +0.05 eV."]}, "run_times": {"this_property": ["Our DFT code, r²SCAN single point with density of states (4 atoms, 10×10×10 k-mesh, 18×18×18 k-mesh for the density of states): 1.7 min on 4 vCPUs (Intel Xeon)."]}}